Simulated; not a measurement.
{"title": "Diffusion of B through V₂N, as an interstitial", "series": ["B in conducting nitrides, between the sites", "Light impurities in V₂N, between the sites"], "method": "Plane-wave PAW DFT in VASP 6.6.1, in a neutral periodic cell of the ideal crystal, of fixed size, with no spin–orbit coupling. The supercells have no spin, though PBEsol tested the guest's main structures for a moment. The learned potentials PET-MAD-S 1.6 and PET-OMat-S 1.0 proposed structures and shaped the optimiser's steps, and give none of the values. r²SCAN relaxed them with quicker settings: a coarse 2×2×2 k-mesh, a smearing of 0.2 eV, a cutoff of 400 eV, and softer PAW datasets, some with fewer semicore shells. Those also gave the guest's force constants, by central differences with the host held still. Its final energies are single points at 500 eV, with the recommended or harder datasets, on a 6×6×6 mesh in the coarse mesh's density (Harris's energy), extrapolated from a smearing of 0.1 eV to none. For those each structure was given any symmetry that it had within 0.1 Å, and stretched to those datasets' lattice, which was relaxed at 800 eV. r²SCAN+rVV10, PBEsol and RPBE gave single points at those structures on the coarse mesh, stretched to each one's own lattice (for r²SCAN+rVV10 only to first order, by the pressure), and take r²SCAN's correction for the mesh and its force constants. Each relaxed its own gases and elements.", "search": "Between them the potentials found 36 forms and tried 131 paths. r²SCAN's runs on those that could matter numbered 41 for single points, 5 for relaxations and 3 for searches for saddles. Each new saddle that converged was followed down to its ends. Twenty random cases were searched again, harder and from another seed but with the same potentials. They gave no path that was over 0.02 eV (1%) lower. The guest may push out a host atom that stays near, but the crystal has no other defect. In a real film, grain boundaries are often much faster than the lattice.", "definitions": "A migration barrier is the highest saddle of the lowest path found on which the guest can travel without end in those directions, over its lowest form. Directions are on the conventional cell's three axes. The diffusivity is a lone interstitial's, from harmonic transition-state theory for each hop found, summed over the crystal's network of them. It counts only the guest's own vibrations, and leaves out the host's, tunnelling, recrossing, expansion, melting and changes of phase. The theory fails where a barrier is under a few kT, and an error of 0.1 eV is 0.75 decades at 400 °C. The activation energy and D₀ are those of the tangent to ln D against 1/kT. The permeability is the interstitials' steady flux times a film's thickness, with 1 bar of each named gas on one side and no guest on the other. It assumes a dilute solution, surfaces in equilibrium with the gases, and that no compound of the guest forms, so under a reactive gas it's only a coefficient, to be scaled down to the guest's real activity. A relaxation volume is the defect's swelling of the crystal at a fixed shape: the rise in the cell's pressure times its volume, over the bulk modulus for an even scaling of the perfect crystal. A free crystal's can differ much where the crystal is anisotropic or its atoms shift under pressure, and a small one even in sign. The strain energy is roughly what the even swelling would release, and hasn't been taken off.", "known_errors": "The main method was set against measurements of B, C, N or O in compounds: 1 of its activation energies was off by 8% (0.17 eV too high). That had too few cases for a verdict. Any other quantity here is unchecked. In tests, a still finer mesh moved barriers by up to 0.04 eV (3%) in eight cases, harder datasets at 600 eV by up to 0.01 eV (1%) in six, and a self-consistent density by as much in five. The fine mesh's own correction can be 0.2 eV (about 10%), so the path that the coarse one chose may not be quite the lowest. The cell's size wasn't tested. Relaxation volumes come from the coarse mesh, and were up to 12% off for five interstitials, and probably about 20% for copper's vacancy, though one doubtful test gave 50%. A hop that seemed to lie well under the highest had only one single point, which can miss its top.", "doubts": ["Some of these results are doubtful; see the notes after them."], "host": {"name": "V₂N", "structure": "ε-Fe₂N type, a hexagonal metal with half its octahedral holes filled", "space_group": "P-31m (162)", "r²SCAN lattice constants, Å": [4.882, 4.882, 4.52], "r²SCAN bulk modulus, under a uniform stretch with no relaxation, GPa": 287, "supercell": "108 sites, about 11 Å or more from their images", "formation energy, eV per atom": {"r²SCAN": -1.08, "r²SCAN+rVV10": -1.13, "PBEsol": -1.12, "RPBE": -0.84}, "r²SCAN mean Bader charges, e": {"V": 0.87, "N": -1.75}}, "traps": "In r²SCAN, the N vacancy binds this guest by 2.09 eV. In r²SCAN, the V vacancy binds this guest by 0.28 eV. Such traps lower the effective diffusivity, but not the steady permeation by interstitials.", "values": {"migration barrier within the (0 0 1) plane, eV": {"static": {"r²SCAN": 2.4, "r²SCAN+rVV10": 2.4, "PBEsol": 2.37, "RPBE": 2.32}, "with zero-point energies": {"r²SCAN": 2.37, "r²SCAN+rVV10": 2.37, "PBEsol": 2.34, "RPBE": 2.28}}, "migration barrier in all three dimensions, eV": {"static": {"r²SCAN": 2.73, "r²SCAN+rVV10": 2.78, "PBEsol": 2.88, "RPBE": 2.6}, "with zero-point energies": {"r²SCAN": 2.71, "r²SCAN+rVV10": 2.76, "PBEsol": 2.87, "RPBE": 2.59}}, "agreement": "r²SCAN, r²SCAN+rVV10, PBEsol and RPBE put the lowest static barrier from 2.32 to 2.40 eV, a spread of 3% of r²SCAN's value.", "diffusivity in the fastest direction": {"direction, in r²SCAN at 400 °C": "within the (0 0 1) plane", "log₁₀ D, with D in m²/s": {"100 °C": {"r²SCAN": -38.6, "r²SCAN+rVV10": -38.6, "PBEsol": -38.3, "RPBE": -37.5}, "400 °C": {"r²SCAN": -24.2, "r²SCAN+rVV10": -24.2, "PBEsol": -24.0, "RPBE": -23.6}, "800 °C": {"r²SCAN": -17.6, "r²SCAN+rVV10": -17.6, "PBEsol": -17.5, "RPBE": -17.2}}, "activation energy at 400 °C, eV": {"r²SCAN": 2.39, "r²SCAN+rVV10": 2.39, "PBEsol": 2.36, "RPBE": 2.31}, "log₁₀ D₀ at 400 °C, with D₀ in m²/s": {"r²SCAN": -6.3, "r²SCAN+rVV10": -6.3, "PBEsol": -6.4, "RPBE": -6.3}}, "diffusivity in the slowest direction": {"direction, in r²SCAN at 400 °C": "along [0 0 1]", "log₁₀ D, with D in m²/s": {"100 °C": {"r²SCAN": -43.0, "r²SCAN+rVV10": -43.7, "PBEsol": -45.1, "RPBE": -41.3}, "400 °C": {"r²SCAN": -26.8, "r²SCAN+rVV10": -27.1, "PBEsol": -28.0, "RPBE": -25.8}, "800 °C": {"r²SCAN": -19.3, "r²SCAN+rVV10": -19.5, "PBEsol": -20.1, "RPBE": -18.7}}, "activation energy at 400 °C, eV": {"r²SCAN": 2.68, "r²SCAN+rVV10": 2.73, "PBEsol": 2.83, "RPBE": 2.55}, "log₁₀ D₀ at 400 °C, with D₀ in m²/s": {"r²SCAN": -6.7, "r²SCAN+rVV10": -6.6, "PBEsol": -6.8, "RPBE": -6.8}}, "log₁₀ of the permeability in the fastest direction, in atoms m⁻¹ s⁻¹": {"under B₂H₆ and H₂": {"100 °C": {"r²SCAN": -12.7, "r²SCAN+rVV10": -11.4, "PBEsol": -11.9, "RPBE": -11.8}, "400 °C": {"r²SCAN": 5.1, "r²SCAN+rVV10": 5.9, "PBEsol": 5.6, "RPBE": 5.6}, "800 °C": {"r²SCAN": 13.5, "r²SCAN+rVV10": 14.0, "PBEsol": 13.8, "RPBE": 13.8}}}}, "the lowest form, in r²SCAN": {"form": "The guest lies 1.88 Å from the nearest site, which is one of V. Site with no atom of its own within 0.7 Å: N (2.1 Å from the guest). An atom of N (4.2 Å from the guest) lies off the sites, or shares one.", "guest's nearest atoms' distances, Å": {"V": [2.0, 2.0, 2.0, 2.09, 2.09, 2.09], "N": [2.51]}, "guest's Bader charge, e": -1.47, "guest's Bader volume, Å³": 10.5, "quanta of the guest's vibrations, meV": [88, 88, 88], "relaxation volume, Å³": 6.5, "strain energy of the fixed cell, eV": 0.03, "atoms around the guest (x y z from it, Å)": "V 0.78 -1.51 -1.06; V 0.92 1.43 -1.06; V -1.70 0.08 -1.06; V 1.63 0.04 1.30; V -0.85 1.39 1.30; V -0.78 -1.43 1.30; N 0.00 0.00 2.51; N 2.47 1.42 0.15; N -0.01 -2.85 0.15; N -2.46 1.43 0.15; V 3.29 -0.04 -0.94; V -1.61 2.87 -0.94; V -1.68 -2.83 -0.94"}, "the highest saddle for travel within the (0 0 1) plane, in r²SCAN": {"on a hop in which": "the guest moves 2.82 Å", "form": "The guest lies 1.36 Å from the nearest site, which is one of V.", "guest's nearest atoms' distances, Å": {"V": [1.86, 1.86, 2.31, 2.31, 2.31, 2.31]}, "guest's Bader charge, e": -0.96, "guest's Bader volume, Å³": 9.8, "quanta of the guest's vibrations across the path, meV": [69, 123], "relaxation volume, Å³": 6.6, "strain energy of the fixed cell, eV": 0.03, "atoms around the guest (x y z from it, Å)": "V 0.56 -0.97 1.48; V -0.56 0.97 -1.48; V 0.41 2.00 1.07; V 1.94 -0.64 -1.07; V -1.94 0.64 1.07; V -0.41 -2.00 -1.07; N 1.26 -2.19 0.03; N -1.26 2.19 -0.03; N -1.26 -0.69 -2.35; N 1.26 0.69 2.35; N -1.22 -0.74 2.35; N 1.22 0.74 -2.35; V -2.84 -0.68 -1.13; V 2.84 0.68 1.13; V 2.01 2.12 -1.13; V -2.01 -2.12 1.13"}, "the highest saddle for travel in all three dimensions, in r²SCAN": {"on a hop in which": "an atom of N moves 1.94 Å", "form": "The guest is on a site of N, 0.05 Å from its centre. Site with no atom of its own within 0.7 Å: N (2.8 Å from the guest). An atom of N (3.4 Å from the guest) lies off the sites, or shares one. An atom of N (3.5 Å from the guest) lies off the sites, or shares one.", "guest's nearest atoms' distances, Å": {"V": [2.04, 2.05, 2.05, 2.05, 2.06, 2.07]}, "guest's Bader charge, e": -1.65, "guest's Bader volume, Å³": 11.4, "quanta of the guest's vibrations, meV": [83, 84, 91], "relaxation volume, Å³": 10.5, "strain energy of the fixed cell, eV": 0.09, "atoms around the guest (x y z from it, Å)": "V 0.91 1.40 1.17; V -0.90 -1.43 -1.15; V 1.68 -0.14 -1.16; V -1.65 -0.10 1.22; V -0.78 1.52 -1.15; V 0.89 -1.44 1.20; N -2.46 -1.44 0.04; N 2.48 -1.46 0.04; N 0.25 3.18 -1.14; V 1.92 2.61 -1.01; V -1.68 2.78 1.11; V -3.27 -0.03 -1.12; V 1.65 -2.87 -1.12"}, "path": {"about": "These hops can be repeated without end, with any steps between forms that differ by under 0.35 Å, which are taken to have no barrier and aren't listed. Energies here are r²SCAN's with the quicker settings, which can be 0.1 eV or more off, over form A, which is the lowest. A form with no energy wasn't fully relaxed in DFT, and its shape may be a learned potential's. A is in none of these hops, so the barrier includes their forms' height over it, and reaching them from A may cost more.", "forms": {"A": {"energy, eV": 0.0, "form": "The guest lies 1.88 Å from the nearest site, which is one of V. Site with no atom of its own within 0.7 Å: N (2.1 Å from the guest). An atom of N (4.2 Å from the guest) lies off the sites, or shares one.", "guest's nearest atoms' distances, Å": {"V": [2.0, 2.0, 2.0, 2.09, 2.09, 2.09], "N": [2.51]}}, "B": {"energy, eV": 0.13, "form": "The guest lies 1.96 Å from the nearest site, which is one of V.", "guest's nearest atoms' distances, Å": {"V": [2.03, 2.03, 2.03, 2.03, 2.03, 2.03], "N": [2.4, 2.4]}}}, "hops": [{"from": "B", "to": "B", "in which": "the guest moves 2.82 Å", "top, eV": 2.35}]}, "notes_on_the_results": {"doubts": ["This crystal has empty places, and in the lowest interstitial at least one of its atoms has left its own site, which may take a high barrier. The values assume that such an atom stays near, though it may go off altogether and leave the guest with a vacancy. By the quicker settings, the guest in the undisturbed crystal lies about 0.1 eV higher, and would have a higher solution energy, a stronger binding to vacancies and perhaps a lower barrier, by up to that much.", "At a limiting saddle it's mostly the host's atoms that move, so its prefactor assumes a quantum of 20 meV for them.", "A hop for a further direction lies only a little under the highest by a single point, and its saddle wasn't converged, so that barrier might be higher."]}, "run_times": ["a perfect crystal, relaxed in r²SCAN in VASP, 4 runs (1 to 12 atoms): 64 to 2,169 s each on 32 vCPUs (AMD EPYC, Intel Xeon).", "a perfect crystal, relaxed in PBEsol in VASP, 3 runs (1 to 12 atoms): 40 to 711 s each on 32 vCPUs (AMD EPYC, Intel Xeon).", "a perfect crystal, relaxed in RPBE in VASP, 3 runs (1 to 12 atoms): 37 to 875 s each on 32 vCPUs (AMD EPYC, Intel Xeon).", "a perfect crystal, relaxed in r²SCAN+rVV10 in VASP, 3 runs (1 to 12 atoms): 111 to 1,196 s each on 32 vCPUs (AMD EPYC, Intel Xeon).", "a reference gas, relaxed in r²SCAN in VASP, with its vibrations, 3 runs (2 to 8 atoms): 197 to 926 s each on 16 vCPUs (AMD EPYC).", "a reference gas, relaxed in PBEsol in VASP, with its vibrations, 3 runs (2 to 8 atoms): 131 to 347 s each on 16 vCPUs (AMD EPYC).", "a reference gas, relaxed in RPBE in VASP, with its vibrations, 3 runs (2 to 8 atoms): 90 to 338 s each on 16 vCPUs (AMD EPYC).", "a reference gas, relaxed in r²SCAN+rVV10 in VASP, with its vibrations, 3 runs (2 to 8 atoms): 550 to 2,376 s each on 16 vCPUs (AMD EPYC).", "single points in r²SCAN and r²SCAN+rVV10 in VASP, with Bader charges by critic2, and r²SCAN's levels on the fine mesh, 6 runs (108 to 109 atoms): 4,364 to 9,454 s each on 32 vCPUs (AMD EPYC, Intel Xeon).", "a PBEsol single point in VASP, on the coarse mesh, 6 runs (108 to 109 atoms): 479 to 1,036 s each on 16 vCPUs (AMD EPYC, Intel Xeon).", "a RPBE single point in VASP, on the coarse mesh, 6 runs (108 to 109 atoms): 506 to 3,154 s each on 16 vCPUs (AMD EPYC, Intel Xeon).", "a search for forms and paths with the learned potential PET-MAD-S 1.6, which only proposes structures (109 atoms): 1,640 s on 8 vCPUs (AMD EPYC).", "a search for forms and paths with the learned potential PET-OMat-S 1.0, which only proposes structures (109 atoms): 647 s on 8 vCPUs (Intel Xeon).", "the choice of the next runs, with any further paths from the learned potential PET-MAD-S 1.6, 10 runs: 2 to 144 s each on 4 vCPUs (AMD EPYC, Intel Xeon).", "a r²SCAN single point in VASP, to screen a proposed structure, 41 runs (109 atoms): 344 to 1,660 s each on 16 vCPUs (AMD EPYC, Intel Xeon).", "a r²SCAN relaxation in VASP, with the guest's force constants, 5 runs (109 atoms): 1,514 to 2,740 s each on 32 vCPUs (AMD EPYC, Intel Xeon).", "a r²SCAN search for a saddle in VASP, with the guest's force constants and a descent to its ends, 3 runs (109 atoms): 2,593 to 5,306 s each on 32 vCPUs (AMD EPYC, Intel Xeon).", "PBEsol single points in VASP, with and without spin, 2 runs (109 atoms): 1,563 to 2,199 s each on 16 vCPUs (AMD EPYC)."]}